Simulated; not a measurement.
{"material": "perovskite CaTiO₃ with 1 Cd for Ca in 8 formula units, stress-free", "wanted": "its permittivity, soft modes and gap, as a capacitor's dielectric", "series": ["perovskite ATiO₃ with 1 Cd for A in 8 formula units, stress-free: A changes", "perovskite CaTiO₃ with 1 M for Ca in 8 formula units, stress-free: M changes"], "method": "Plane-wave PAW DFT in VASP 6.6.1 (a patched build, r10), at 0 K and without spin, in a neutral periodic cell, Ca₇CdTi₈O₂₄. It has a cutoff of 600 eV, mostly the GW potentials, a correction for Pulay stress, and 8 k-points, moved a quarter of a step off Γ. The learned potential PET-MAD searched for distortions from 34 shaken starts, and PBEsol relaxed its lowest minimum. Each functional relaxed the atoms and the lattice itself, and went on downhill wherever a vibration at Γ was unstable, alone or with a strain, whose stiffness was taken from the learned potential. So only distortions with this cell's period were tried. Force constants are by central differences: along all 117 directions in PBEsol, and along the soft and polar ones (20 in r²SCAN+rVV10 and 19 in the LDA) in the others, with PBEsol's between the rest. Optical permittivities and Born charges are by perturbation theory, which VASP doesn't have for meta-GGAs. So each permittivity that is labelled r²SCAN+rVV10 has that functional's structure and forces, but PBEsol's optical part and Born charges on that structure. For fields of 1 MV/cm, the atoms are relaxed at fixed strain under the field's forces on their zero-field Born charges, with the symmetry that the field leaves. Gaps are on a finer mesh through Γ. A hybrid's is for the r²SCAN+rVV10 structure, as PBEsol's gap there plus the hybrid's change from it on a coarse mesh. The dielectric-dependent hybrid is PBE0 with its share of exact exchange set to 1 over PBEsol's mean optical permittivity there.", "definitions": "Permittivities are relative and at fixed strain, for one domain with classical ions at 0 K, and have no part from moving walls, hopping defects or carriers. a, b and c are the conventional axes of the ideal perovskite structure, as this cell deforms them. Where it shears them, values along a, b and c are along the three perpendicular directions that lie nearest to them. A mean is a third of the trace. A numerical range is for every force constant being 0.1 eV/Å² stiffer or softer, and a permittivity is given as over a value where a direction that carries a dipole is too flat to resolve. The permittivity between two fields is the change in electric displacement over the change in field, each applied to the relaxed cell. An axis's soft mode is the lowest transverse vibration that gives at least a tenth of the ions' permittivity along it, or else the one that gives most. Where several give about a tenth, a slight change in the forces can change which that is. A negative frequency is an imaginary one. A polar distortion is one that allows a polarisation which the ions on their ideal sites wouldn't, and may be only a dopant's off-centring. Shifts are from the nearest ideal sites, less the anions' mean shift. Their polarisation has no part from the electrons, and includes that of the atoms that move around a dopant or vacancy, which isn't ferroelectricity. Space groups hold within 0.012 Å, and coordinations are Hoppe's effective ones. A cell's framework is the bonds of the cations on Ti's sites, up to 1.3 times each one's mean length. The cell counts as its phase while it keeps most of the ideal framework's bonds, gains few others, and keeps roughly its shape, so it may be tilted, distorted, or rebuilt around a dopant.", "known_errors": ["Against measurements, where the first method is judged by marks that were set beforehand. In these checks alone, a cell with any polar distortion counts as having a 1/ε of 0, since none of the measured crystals is ferroelectric.", "1/ε of titanates and KTaO₃ at room temperature, in r²SCAN+rVV10, PBEsol and the LDA: 5 values are off by a mean 46%, 61% and 32%, or with signs −43%, −61% and −12% (mark 20%). That misses. Scored again afterwards, with each polar cell's own permittivity: 5 values are off by a mean 36%, 42% and 32%, or with signs −33%, −41% and −12%.", "1/ε of rutile, titanates and BaZrO₃ under 50 K, in r²SCAN+rVV10, PBEsol and the LDA: 6 values are off by a mean 32%, 49% and 31%, or with signs −27%, −49% and −2.7% (mark 20%). That misses.", "1/ε between undoped oxides or their axes, in r²SCAN+rVV10, PBEsol and the LDA: 20 changes are off by 23%, 24% and 26% of their mean size (mark 50%); the sign is right in 20, 20 and 20 of 20 (mark 80%). That passes. Scored again afterwards, with each polar cell's own permittivity: 20 changes are off by 24%, 26% and 26% of their mean size; the sign is right in 20, 19 and 20 of 20.", "1/ε with doping or alloying, in rutile, perovskites and MgO, where Al in rutile has only a sign, in r²SCAN+rVV10, PBEsol and the LDA: 7 changes are off by 132%, 122% and 136% of their mean size (mark 50%); the sign is right in 8, 5 and 7 of 10 (mark 80%). That misses. Scored again afterwards, with each polar cell's own permittivity: 7 changes are off by 62%, 72% and 63% of their mean size; the sign is right in 8, 6 and 7 of 10.", "Whether a crystal, alloy or strained film is ferroelectric when cold, in r²SCAN+rVV10, PBEsol and the LDA: it's right in 17, 15 and 17 of 19 (mark 80%). That passes.", "SrTiO₃'s permittivity between ±1 MV/cm at room temperature, from a fit that is probably extrapolated, and which of two directions in rutile a field lowers more, in r²SCAN+rVV10, PBEsol and the LDA: 1 value is off by 39%, 54% and 17%, or with signs 39%, 54% and 17% (mark 30%); the sign is right in 1, 1 and 1 of 1 (mark 100%). That misses.", "Undoped oxides' soft modes at room temperature, in r²SCAN+rVV10, PBEsol and the LDA: 11 values are off by a mean 17%, 27% and 15%, or with signs −14%, −27% and −9% (mark 15%). That misses.", "Undoped oxides' lattice constants at room temperature, in r²SCAN+rVV10, PBEsol and the LDA: 12 values are off by a mean 0.2%, 0.3% and 1.2%, or with signs −0.2%, −0.3% and −1.2% (mark 0.5%). That passes.", "Undoped oxides' optical permittivity, which for the first method is PBEsol's on its structure, in r²SCAN+rVV10, PBEsol and the LDA: 7 values are off by a mean 15%, 16% and 15%, or with signs 15%, 16% and 15% (mark 10%). That misses.", "Undoped oxides' gaps, mostly optical ones, in HSE06, the dielectric-dependent hybrid, r²SCAN+rVV10, PBEsol and the LDA: 18 values are off by a mean 8%, 6%, 29%, 42% and 40%, or with signs −2.6%, 3.0%, −29%, −42% and −40% (mark 10%); 11 changes are off by 38%, 20%, 38%, 48% and 43% of their mean size (mark 50%); the sign is right in 10, 11, 10, 9 and 10 of 11 (mark 80%). That passes.", "Undoped CaTiO₃'s permittivity in r²SCAN+rVV10 is about 290 to 590 along its axes, against a measured 170 at room temperature (quoted by Železný and others).", "A ferroelectric cell's permittivity is that of one frozen domain. So a dopant or strain that makes it more polar can lower it here, and yet raise it at room temperature, by bringing the Curie point nearer. No such permittivity has a check against measurements.", "A finer k-mesh moved a soft mode's force constant by up to 0.1 eV/Å² in rutile, anatase and SrTiO₃, which is about 3% of a permittivity of 100, and 30% of one of 1,000. Equivalent axes can differ by as much. Four cases were repeated whole on finer meshes, which moved their gaps by under 1%.", "In the first 63 repeats in Quantum ESPRESSO, with other potentials, PBEsol's 1/ε differed by a median 3%. Soft crystals differed more: KTaO₃'s permittivity was about 330 here and 2,500 there, and BaO's 109 and 75.", "A doped cell is one arrangement, and not an average over them. So the arrangement, and the cell's shape, can decide the sign of a change, and of a trend with the share.", "The learned potential slightly favours polar forms. Of the first 135 cells that were searched again from another seed, two ended lower, by 1 and 4 meV per formula unit. "], "doubts": ["Some of these results are doubtful; see the notes after them."], "static_permittivity_along_a_b_c": {"r²SCAN+rVV10": [137, 214, 206], "PBEsol": [119, 259, 209], "LDA": [120, 142, 155]}, "mean_static_permittivity": {"r²SCAN+rVV10": 186, "PBEsol": 196, "LDA": 139}, "principal_static_permittivities": {"r²SCAN+rVV10": [132, 211, 214], "PBEsol": [112, 215, 259], "LDA": [117, 142, 159]}, "optical_permittivity_along_a_b_c": {"PBEsol on the r²SCAN+rVV10 structure": [6.2, 6.35, 6.36], "PBEsol": [6.14, 6.33, 6.32], "LDA": [6.28, 6.38, 6.41]}, "along b (the most polarisable axis in PBEsol)": {"static_permittivity's_numerical_range": {"r²SCAN+rVV10": [198, 234], "PBEsol": [234, 290], "LDA": [135, 150]}, "permittivity_between_fields_of_±1_MV_per_cm": {"r²SCAN+rVV10": 155, "PBEsol": 165, "LDA": 122}, "polarisation_gained_in_each_field_uC_per_cm2": {"r²SCAN+rVV10": [13.6, 13.6], "PBEsol": [14.51, 14.51], "LDA": [10.75, 10.75]}, "energy_stored_in_each_field_J_per_cm3": {"r²SCAN+rVV10": [5.88, 5.88], "PBEsol": [6.01, 6.01], "LDA": [5.01, 5.01]}}, "soft_mode_along_a_b_c_per_cm": {"r²SCAN+rVV10": [74, 80, 95], "PBEsol": [106, 72, 91], "LDA": [112, 99, 106]}, "its_share_of_the_ions'_permittivity": {"r²SCAN+rVV10": [0.11, 0.11, 0.57], "PBEsol": [0.3, 0.24, 0.54], "LDA": [0.23, 0.12, 0.34]}, "the_cell's_lowest_and_highest_optical_vibration_per_cm": {"PBEsol": [71, 795]}, "gap_eV": {"r²SCAN+rVV10": 2.86, "PBEsol": 2.48, "LDA": 2.47, "HSE06": 4.02, "dielectric-dependent hybrid": 3.92}, "dielectric-dependent_hybrid's_share_of_exact_exchange": 0.159, "space_group": {"r²SCAN+rVV10": "Pm, with a polar distortion", "PBEsol": "Pm, with a polar distortion", "LDA": "Pm, with a polar distortion"}, "a_b_c_A": {"r²SCAN+rVV10": [3.814, 3.802, 3.808], "PBEsol": [3.813, 3.796, 3.803], "LDA": [3.771, 3.76, 3.768]}, "angles_deg": {"r²SCAN+rVV10": [90.0, 91.0, 90.0], "PBEsol": [90.0, 91.1, 90.0], "LDA": [90.0, 91.2, 90.0]}, "volume_per_formula_unit_A3": {"r²SCAN+rVV10": 55.21, "PBEsol": 55.04, "LDA": 53.4}, "mean_polar_shift_of_Ti_along_a_b_c_A": {"r²SCAN+rVV10": [-0.053, 0.0, 0.032], "PBEsol": [-0.064, 0.0, 0.038], "LDA": [-0.04, 0.0, 0.023]}, "polarisation_of_the_ions'_shifts_by_formal_charges_uC_per_cm2": {"r²SCAN+rVV10": 9.7, "PBEsol": 11.6, "LDA": 7.5}, "mean_angle_at_the_anions_that_join_octahedra_deg": {"r²SCAN+rVV10": 153.4, "PBEsol": 152.9, "LDA": 152.2}, "what_explains_them_in_r²SCAN+rVV10": {"by_element": {"Ca": {"mean_bond_A": 2.455, "shortest_bond_A": 2.309, "coordination": 7.6, "largest_shift_A": 0.28, "mean_PBEsol_born_charge_along_a_b_c_e": [2.48, 2.42, 2.44]}, "Cd": {"mean_bond_A": 2.383, "shortest_bond_A": 2.235, "coordination": 6.0, "largest_shift_A": 0.13, "mean_PBEsol_born_charge_along_a_b_c_e": [2.36, 2.51, 2.68]}, "Ti": {"mean_bond_A": 1.952, "shortest_bond_A": 1.886, "coordination": 5.9, "largest_shift_A": 0.09, "mean_PBEsol_born_charge_along_a_b_c_e": [6.67, 6.95, 6.9]}, "O": {"largest_shift_A": 0.49, "mean_PBEsol_born_charge_along_a_b_c_e": [-3.04, -3.13, -3.12]}}, "framework's_bonds": {"ideal": 48, "lost": 0, "new": 0}, "valence_edge": {"over_the_mean_potential_at_the_oxygen_cores_eV": 121.92, "elements'_shares": {"O": 0.94}}, "conduction_edge": {"over_the_mean_potential_at_the_oxygen_cores_eV": 124.78, "elements'_shares": {"Ti": 0.93, "O": 0.05}}}, "changes": {"from": "perovskite CaTiO₃, stress-free", "1000 over the mean static permittivity": {"r²SCAN+rVV10": 3.4, "PBEsol": 4.9, "LDA": 2.0, "methods_agree_on_the_sign": "yes", "note": "In PBEsol this change is only an estimate, since a direction in the cell that it's compared with is too flat to resolve. With a force constant of 0.02 eV/Å² there, 1000 over that cell's permittivity is 0.2, but it could be from 0 to 0.9."}, "the permittivity between fields of ±1 MV/cm along the most polarisable axis": {"r²SCAN+rVV10": -36.0, "PBEsol": -43.0, "LDA": -27.0, "methods_agree_on_the_sign": "yes"}, "the gap, in eV": {"r²SCAN+rVV10": 0.02, "PBEsol": 0.05, "LDA": 0.05, "HSE06": 0.05, "dielectric-dependent hybrid": 0.06, "methods_agree_on_the_sign": "too close to tell"}}, "r²SCAN+rVV10_structure": {"cell_A": [[7.628, 0.0, -0.067], [0.0, 7.604, 0.0], [-0.067, 0.0, 7.616]], "fractional_positions": {"Ca": "0.0178 0.0000 0.9778; 0.9840 0.5000 0.0266; 0.9721 0.5000 0.5187; 0.5250 0.0000 0.9822; 0.5151 0.0000 0.4740; 0.4707 0.5000 0.0171; 0.4803 0.5000 0.5270", "Cd": "0.0150 0.0000 0.4866", "Ti": "0.2433 0.2515 0.2566; 0.2476 0.2491 0.7516; 0.2433 0.7485 0.2566; 0.2476 0.7509 0.7516; 0.7437 0.2513 0.2507; 0.7470 0.2501 0.7521; 0.7437 0.7487 0.2507; 0.7470 0.7499 0.7521", "O": "0.2093 0.2861 0.9981; 0.0031 0.2981 0.2876; 0.2001 0.0000 0.2290; 0.2996 0.2181 0.4998; 0.0012 0.2056 0.7022; 0.2832 0.0000 0.7956; 0.2093 0.7139 0.9981; 0.0031 0.7019 0.2876; 0.3025 0.5000 0.2749; 0.2996 0.7819 0.4998; 0.0012 0.7944 0.7022; 0.2188 0.5000 0.7063; 0.7942 0.2094 0.9984; 0.5031 0.2069 0.2073; 0.7859 0.0000 0.2997; 0.7096 0.2924 0.4978; 0.5025 0.2921 0.7912; 0.6992 0.0000 0.7209; 0.7942 0.7906 0.9984; 0.5031 0.7931 0.2073; 0.7200 0.5000 0.1987; 0.7096 0.7076 0.4978; 0.5025 0.7079 0.7912; 0.8021 0.5000 0.7782"}}, "notes_on_the_results": {"doubts": ["In r²SCAN+rVV10, PBEsol and the LDA the cell is polar, so its permittivity may be a frozen ferroelectric's, and far from that at room temperature."]}, "run_times": ["a search with the learned potential PET-MAD (40 atoms): 176 s on 16 vCPUs (AMD EPYC).", "PBEsol relaxation in VASP, 2 runs (40 atoms): 222 to 398 s each on 32 vCPUs (AMD EPYC).", "PBEsol forces on displaced atoms in VASP, 8 runs (40 atoms): 1,495 to 1,942 s each on 32 vCPUs (AMD EPYC).", "r²SCAN+rVV10 relaxation in VASP (40 atoms): 885 s on 32 vCPUs (AMD EPYC).", "PBEsol permittivity and Born charges by perturbation theory in VASP, 2 runs (40 atoms): 1,284 to 2,984 s each on 32 vCPUs (AMD EPYC).", "r²SCAN+rVV10 forces on displaced atoms in VASP, 6 runs (40 atoms): 691 to 1,351 s each on 32 vCPUs (AMD EPYC, Intel Xeon).", "r²SCAN+rVV10 relaxation under constant forces in VASP, 3 runs (40 atoms): 676 to 1,688 s each on 32 vCPUs (AMD EPYC, Intel Xeon).", "r²SCAN+rVV10 levels on a fine mesh in VASP (40 atoms): 719 s on 32 vCPUs (AMD EPYC).", "PBEsol relaxation under constant forces in VASP (40 atoms): 846 s on 32 vCPUs (AMD EPYC).", "PBEsol levels on a fine mesh in VASP, 2 runs (40 atoms): 306 to 436 s each on 32 vCPUs (AMD EPYC, Intel Xeon).", "LDA relaxation in VASP (40 atoms): 548 s on 32 vCPUs (AMD EPYC).", "LDA forces on displaced atoms in VASP, 2 runs (40 atoms): 749 to 834 s each on 32 vCPUs (Intel Xeon).", "LDA permittivity and Born charges by perturbation theory in VASP (40 atoms): 1,648 s on 32 vCPUs (Intel Xeon).", "LDA relaxation under constant forces in VASP (40 atoms): 355 s on 32 vCPUs (Intel Xeon).", "LDA levels on a fine mesh in VASP (40 atoms): 336 s on 32 vCPUs (Intel Xeon).", "HSE06 single point in VASP (40 atoms): 907 s on 32 vCPUs (Intel Xeon).", "dielectric-dependent hybrid single point in VASP (40 atoms): 974 s on 32 vCPUs (AMD EPYC)."]}